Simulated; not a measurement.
{"formula": "Ag3NiPd3O8", "space_group": "C2/m", "property": "orbital make-up of the electronic states", "method": {"name": "r²SCAN+U (U = 2.4 eV on Ni), with Löwdin's projections of the states", "program": "our DFT code", "known_error": "In our tests on eleven compounds of Cr to Ni, VASP's U, which acts on other orbitals than our DFT code's, gave the d states 1 to 9 points more of the valence edge, in one made the lowest empty state another band's, and moved the d states' centre up by up to 0.4 eV and the anion's p down by up to 0.6 in the five where those were compared, while another choice of orbitals often changes a share by 10 to 60% of itself."}, "notes": ["Our DFT code projects the states on free atoms' orbitals, made orthogonal by Löwdin's method, and our own script averages over energy, so counts and shares are approximate.", "A shell's centre is the mean energy of the middle 80% of its filled states, over all its element's atoms, and its marks are the means around their 10% and 90% points. Its count includes its share of the bonds, so a formally empty shell has one too.", "What a shell has below the lowest energy that is counted, as in the 2s bands of N, O and F, is left out, so its count can be short.", "Energies are from the Fermi level, and states are counted down to −12 eV. A shell may have gaps between its marks, so its centre is a mean and needn't be a level. Weight in a distant band can pull a mark far out, and the centre too.", "The U lowers the filled states of the shell that it acts on and raises the empty ones, so these figures depend on its size.", "Densities of states are of both spins, and are converged to about 5%, except beside narrow peaks and in dips. Those at the Fermi level are averaged over about 0.1 eV, so beside a steep edge they take in its tail.", "The rest of the states lies in shells that aren't named, such as most elements' outer s, or in no orbital, as between the atoms. Most metals' empty p shells aren't projected on, so their neighbours' counts and shares take in part of that weight.", "The remaining notes are on the crystal's structure and ground state.", "r²SCAN+U can choose the wrong magnetic order, or give one to a crystal that really has none."], "caution": "The crystal's structure or ground state is in some doubt; see the notes after the results.", "structure": {"cell": {"a": 10.59, "b": 6.074, "c": 6.277, "beta": 113.9}, "sites": [["Ag", "2a", 0, 0, 0], ["Ag", "4e", 0.25, 0.25, 0], ["Ni", "2c", 0, 0, 0.5], ["Pd", "2d", 0, 0.5, 0.5], ["Pd", "4f", 0.25, 0.25, 0.5], ["O", "4i", 0.2138, 0, 0.6918], ["O", "4i", 0.2926, 0, 0.3141], ["O", "8j", 0.0425, 0.2491, 0.3188]], "relaxed_in": "r²SCAN+U (U = 2.4 eV on Ni)", "starting_structure": "a calculated one from the Alexandria database"}, "values": {"filled_shells": {"Ag 4d": {"electrons_per_atom": 9.8, "centre_eV": -3.44, "lower_mark_eV": -5.2, "upper_mark_eV": -2.2}, "Ni 3d": {"electrons_per_atom": 8.2, "centre_eV": -3.32, "lower_mark_eV": -6.1, "upper_mark_eV": -1.6}, "Pd 4d": {"electrons_per_atom": 8.0, "centre_eV": -4.39, "lower_mark_eV": -7.3, "upper_mark_eV": -1.8}, "O 2p": {"electrons_per_atom": 4.9, "centre_eV": -4.52, "lower_mark_eV": -7.2, "upper_mark_eV": -1.6}}, "states_at_the_fermi_level_per_eV_per_atom": 0.24, "mean_states_per_eV_per_atom_in_ranges_from_the_fermi_level": {"−1.5 to 0 eV": 0.27, "−0.3 to 0 eV": 0.18, "0 to 0.3 eV": 0.34, "0 to 1.5 eV": 0.47}, "shares_at_the_fermi_level_percent": {"Pd 4d": 43, "O 2p": 35, "Ag 4d": 3, "Ni 3d": 1, "the rest": 18}, "states_at_the_fermi_level_per_eV_per_atom_of_its_element": {"Ag 4d": 0.031, "Ni 3d": 0.032, "Pd 4d": 0.51, "O 2p": 0.15}}, "ground_state": {"method": "r²SCAN+U", "program": "our DFT code", "energy_above_hull_meV_per_atom": 113, "magnetic_order": "ferromagnetic", "kind_of_order_is_decided_in_this_method": false}, "notes_on_the_results": {"notes": ["Within 1.5 eV of the Fermi level the density of states, per eV and atom and averaged over about 0.1 eV, is highest (0.88) at the lower end of that range. Within 1.5 eV of the Fermi level it is lowest (0.070) at −0.45 eV.", "The remaining notes are on the crystal's structure and ground state.", "The magnetic order is undecided, since the lowest states are too close to rank with confidence.", "The electrons with a U may settle in several states, and this is the lowest that a search found in this cell.", "The crystal comes out as a metal with its U, which suits insulators: a U favours moments, and an order of charges or orbitals that would open a gap can be missed."]}, "run_times": {"this_property": ["Our DFT code, r²SCAN+U single point with density of states, 2 runs (15 atoms, 2,352-point k-mesh for the density of states, spin-polarised): 5.9 min (384 k-points) and 10 min (1,210 k-points) on 16 vCPUs."]}}